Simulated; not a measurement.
{"formula": "Ba3ZnMo2O9", "space_group": "C2", "property": "relaxed structure and formation energy", "method": {"name": "r²SCAN+U (U = 2.7 eV on Mo)", "program": "dft", "known_error": "On oxides and halides with a U in our tests, it missed measured formation enthalpies by 0.03 eV per atom and volumes by 1% on average. Its competing phases and elements may have used any of our builds. Put on one zero, their energies agreed within 0.13 meV per atom in nine of ten, but about one magnetic run in fifty ended in another state."}, "notes": ["A learned potential took the relaxation's first steps, and DFT finished it. No distortion of lower symmetry was looked for, except any that an order of spins or orbitals brings, so the crystal may be unstable against one.", "The hull is built from a list of measured and predicted phases of these elements, in the same method. Most of those were relaxed by a learned potential and then loosely by DFT, which in a few left the potential's cell as it was.", "The energies of the metals with a U, and of O₂, F₂ and Cl₂, each have a shift that is fitted to measured formation enthalpies.", "A label such as Ba1 counts that element's sites, in the structure's order.", "The formation energy is relative to bcc Ba, hcp Zn, Mo's fitted energy and O₂'s fitted energy.", "Our list of phases has no other structure of this formula, so none was compared.", "Its gap is called direct or indirect in the zone of the magnetic cell, which is twice as large as the crystal's primitive cell and folds its bands.", "The gap in r²SCAN+U may be too narrow, but a U on Mo or W can also open a gap in a crystal that is really a metal.", "r²SCAN+U can choose the wrong magnetic order, or give one to a crystal that really has none.", "A U can give moments to a compound with one d electron that really has none, as it does the metal SrVO₃, and VO₂, whose ions really pair.", "With a U, an order of the d orbitals can distort a crystal far more than it really does."], "caution": "Some of these results are doubtful; see the notes after them.", "structure": {"cell": {"a": 10.031, "b": 5.724, "c": 7.063, "beta": 90.77}, "sites": [["Ba", "2a", 0, 0, 0], ["Ba", "4c", 0.1664, 0.505, 0.3381], ["Zn", "2b", 0, 0.9985, 0.5], ["Mo", "4c", 0.166, 0.5052, 0.8264], ["O", "2a", 0, 0.5015, 0], ["O", "4c", 0.0867, 0.7478, 0.6749], ["O", "4c", 0.0886, 0.2651, 0.6827], ["O", "4c", 0.1722, 0.0092, 0.3275], ["O", "4c", 0.2469, 0.7272, 0.0016]], "relaxed_in": "r²SCAN+U (U = 2.7 eV on Mo)", "before_relaxation": {"source": "a calculated one from the Alexandria database", "space_group": "P-3m1", "cell": {"a": 5.87, "c": 7.091}, "sites": [["Ba", "1a", 0, 0, 0], ["Ba", "2d", "1/3", "2/3", 0.3351], ["Zn", "1b", 0, 0, 0.5], ["Mo", "2d", "1/3", "2/3", 0.826], ["O", "3e", 0.5, 0, 0], ["O", "6i", 0.1715, 0.8285, 0.6787]]}}, "values": {"formation_energy_eV_per_atom": -2.577, "energy_above_hull_meV_per_atom": 14, "band_gap_eV": 0.89, "gap_is_direct": false, "least_direct_gap_eV": 0.91, "density_g_per_cm3": 6.66, "volume_Å3_per_atom": 13.52, "magnetic_order": "antiferromagnetic", "kind_of_order_is_decided_in_this_method": true, "net_moment_μB_per_formula_unit": 0.0, "dimensions_of_bonding": 3, "is_polar": true, "nearest_neighbours_Å": {"Mo–O": 1.87, "Zn–O": 2.08, "Ba–O": 2.82}, "neighbours": {"Ba1 and Ba2": "12 O at 2.82 to 3.02 Å [BaO₁₂ cuboctahedron]", "Zn": "6 O (2 at 2.08, 2 at 2.13 and 2 at 2.18 Å) [ZnO₆ octahedron]", "Mo": "6 O at 1.87 to 2.18 Å [MoO₆ octahedron, uneven bonds, angles 86 to 94°]", "O1": "2 Mo at 2.08 Å (179° apart) and 4 Ba (1 at 2.85, 1 at 2.87 and 2 at 2.90 Å)", "O2, O3 and O4": "1 Mo at 1.87 to 1.97 Å, 1 Zn at 2.08 to 2.18 Å (Mo–O–Zn 177°) and 4 Ba at 2.84 to 2.91 Å", "O5": "2 Mo at 1.94 and 2.18 Å (174° apart) and 4 Ba at 2.82 to 3.02 Å"}, "shortest_distances_of_other_pairs_Å": {"Ba–Mo": 3.45, "Ba–Zn": 3.48, "Zn–Mo": 3.99}, "lowest_mixture_of_other_formulas": [{"formula": "Ba2ZnMoO6", "space_group": "Fm-3m", "share_of_atoms": 0.667, "formation_energy_eV_per_atom": -2.566, "structure_is_from": "the Materials Project"}, {"formula": "BaMoO3", "space_group": "P4/mmm", "share_of_atoms": 0.333, "formation_energy_eV_per_atom": -2.641, "structure_is_by_analogy": true}], "energy_above_that_mixture_meV_per_atom": 14}, "notes_on_the_results": {"notes": ["The crystal's relaxation began in space group P-3m1 with 15 atoms in the primitive cell, and didn't keep that symmetry.", "Through its 12 O, Ba1 shares faces with 6 Ba, 2 Zn and 6 Mo, and corners with 12 Ba. Through its 12 O, Ba2 shares faces with 6 Ba, 3 Zn and 5 Mo, and corners with 12 Ba. Through its 6 O, Zn shares faces with 8 Ba, and corners with 6 Mo. Through its 6 O, Mo shares faces with 8 Ba, and corners with 3 Zn and 3 Mo (Mo–O–Mo 174 to 179°).", "Occupations of the d shells' natural orbitals, out of 1 for each spin, with U = 2.7 eV on Mo: Mo, majority 0.96, 0.40, 0.39, 0.36, 0.35 and minority 0.38, 0.36, 0.32, 0.31, 0.25.", "The electrons with a U may settle in several states, and this is the lowest that a search found in this cell. The orbitals with a U have less symmetry than the starting structure, and the atoms were free to follow."]}, "run_times": {"relaxation_and_ground_state": ["The learned potential PET-MAD, first guess at the structure, which DFT may not use (15 atoms): 13 s on 4 vCPUs (AMD EPYC).", "r²SCAN+U single point, 10 runs: from 14 s (15 atoms, 4×4×4 k-mesh, spin-polarised) to 35 s (30 atoms, 18 k-points, spin-polarised, light settings) on 4 vCPUs (AMD EPYC), summing to 4.5 min.", "r²SCAN+U single point, 12 runs (spin-polarised): from 12 s (15 atoms, 96 k-points, light settings) to 34 s (30 atoms, 72 k-points, light settings) on 16 vCPUs (AMD EPYC), summing to 3.8 min.", "r²SCAN+U search for the lowest filling of the orbitals, 3 runs (spin-polarised, light settings): from 37 s (30 atoms, 8 k-points) to 5.0 min (15 atoms, 18 k-points) on 4 vCPUs (AMD EPYC), summing to 8.5 min.", "r²SCAN+U relaxation, 5 runs (spin-polarised): from 28 s (15 atoms, 100 k-points, 11 steps) to 93 s (30 atoms, 120 k-points, 6 steps) on 16 vCPUs (AMD EPYC), summing to 4.0 min.", "r²SCAN+U single point with band energies, 3 runs (30 atoms, 120 k-points, spin-polarised): from 50 s (bands at 20 k-points) to 1.8 min (bands at 117 k-points) on 16 vCPUs (AMD EPYC), summing to 3.7 min.", "Together these used 3.9 vCPU-hours."]}}